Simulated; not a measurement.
{"formula": "Nb3Ge", "space_group": "Pm-3n", "property": "the elastic constants, and the bulk, shear and Young's moduli, in a hybrid", "method": {"name": "small strains in a hybrid, starting from the crystal as relaxed in HSEsol", "program": "dft", "run_in": "HSEsol", "in_general": "The crystal is strained slightly along each independent direction, in the hybrid that relaxed it and its own magnetic order. Each cell's atoms are relaxed on a coarse k-mesh, and r²SCAN's change of stress on a fine one corrects for that, except in a magnetic or correlated insulator, or where a strain nearly closes r²SCAN's gap. The moduli are Hill's means at 0 K. The DFT code relaxes the crystal and each strained cell's atoms, and gives the stresses. Our own scripts combine them and fit the constants.", "caveats": ["Those differ slightly, which adds to the error of any difference between the runs, and can by itself fail a check."]}, "caution": "Some of these results are doubtful; see the notes after them.", "values": {"bulk_modulus_in_GPa": null, "shear_modulus_in_GPa": null, "Young's_modulus_in_GPa": null}, "structure": {"cell": {"a": 5.093}, "sites": [["Nb", "6c", 0.25, 0, 0.5], ["Ge", "2a", 0, 0, 0]], "relaxed_in": "HSEsol", "starting_structure": "a calculated one from the Materials Project"}, "notes_on_the_results": {"notes": ["There are no reliable elastic constants in HSEsol. A strained cell lies 2.3 meV per atom lower than it would if its stress were linear in the strain, so the stresses give no reliable elastic constants. That can happen where a strain lets an open shell's orbitals or spins settle into another state, or where the crystal is near an instability.", "A linear fit to the stresses all the same gives, in GPa, C₁₁ = 271, C₁₂ = 163, C₄₄ = 71.1 (atoms relaxed under strains of about 2%). Hill's mean of those gives a bulk modulus of 199 GPa and a shear modulus of 63.7 GPa. These numbers may be far off, and don't count as results."]}, "run_times": {"this_calculation": ["r²SCAN relaxation in a fixed cell for the elastic constants, 4 runs (8 atoms, 13×13×13 k-mesh, spin-polarised): from 16 s (1 step) to 6.1 min (11 steps) on 16 vCPUs (AMD EPYC), summing to 13 min.", "HSEsol relaxation in a fixed cell for the elastic constants, 6 runs (8 atoms, 54 k-points, spin-polarised): from 15 s (1 step) to 5.6 min (5 steps) on 16 vCPUs, summing to 18 min.", "r²SCAN single point for the elastic constants, 6 runs (8 atoms): from 4 s (54 k-points, spin-polarised) to 5 s (5×5×5 k-mesh) on 4 vCPUs (AMD EPYC), summing to 26 s.", "r²SCAN single point for the elastic constants, 3 runs (8 atoms, 13×13×13 k-mesh): from 9 s to 19 s on 16 vCPUs, summing to 45 s.", "HSEsol single point for the elastic constants, 2 runs (8 atoms, 5×5×5 k-mesh): 40 to 53 s each on 16 vCPUs (Intel Xeon).", "Together these used 8.9 vCPU-hours."]}}